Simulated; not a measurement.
{"formula": "KTl2In3Br6", "space_group": "C2/m", "property": "band gap", "method": {"name": "HSE06, without phonons or spin–orbit coupling, but for the values that name the coupling", "program": "dft", "known_error": "In our tests on 150 semiconductors to which it gave 1 to 4 eV, HSE06 missed the measured gap by 0.3 eV on average, and was up to about 1 eV too narrow in ionic ones."}, "notes": ["HSE06's band edges were sought on its k-mesh, at points where the ground state's bands lie at or near their edges, and where its own levels pointed to a narrower gap. So a place that symmetry doesn't fix is usually taken from those bands, and is only rough.", "The change that spin–orbit coupling makes to the gap is from HSE06 made self-consistent with it.", "In our tests on five halides of Tl or Pb, HSE06's gap with the coupling was 0.4 to 1.0 eV narrower than the measured one.", "Coordinates of k are in the reciprocal axes of the conventional cell."], "caution": "The crystal's structure or ground state is in some doubt; see the notes after the results.", "values": {"band_gap_eV": 2.38, "gap_type": "indirect, but nearly direct", "valence_top_at": "near k = (0.44, 0.43, 0)", "conduction_bottom_at": "near k = (0.57, 0.44, 0)", "least_direct_gap_eV": 2.39, "least_direct_gap_at": "near k = (0.57, 0.44, 0)", "band_gap_with_spin_orbit_eV": 2.26, "least_direct_gap_with_spin_orbit_eV": 2.27}, "structure": {"cell": {"a": 18.843, "b": 4.879, "c": 8.779, "beta": 91.96}, "sites": [["K", "2a", 0, 0, 0], ["Tl", "4i", 0.3175, 0, 0.7456], ["In", "2c", 0, 0, 0.5], ["In", "4i", 0.3314, 0, 0.2445], ["Br", "4i", 0.1661, 0, -0.007], ["Br", "4i", 0.1675, 0, 0.5012], ["Br", "4i", 0.4962, 0, 0.2451]], "relaxed_in": "r²SCAN+rVV10", "starting_structure": "a calculated one from the Alexandria database"}, "ground_state": {"method": "r²SCAN+rVV10", "program": "dft", "energy_above_hull_meV_per_atom": 44, "band_gap_eV": 2.04, "band_gap_with_spin_orbit_eV": 1.87, "magnetic_order": "none"}, "notes_on_the_results": {"notes": ["At their nearest, the two edges' k-points lie 0.05 Å⁻¹ apart.", "The remaining notes are on the crystal's structure and ground state.", "The crystal's relaxation moved far from the starting structure."]}, "run_times": {"this_property": ["HSE06 single point with band energies, 2 runs (12 atoms): 20 s (10 k-points, bands at 4 k-points) and 34 s (30 k-points, bands at 7 k-points) on 16 vCPUs (Intel Xeon).", "HSE06+SOC single point with band energies (12 atoms, 10 k-points, bands at 4 k-points): 3.1 min on 16 vCPUs (Intel Xeon).", "Together these used 63 vCPU-minutes."]}}